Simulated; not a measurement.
{"formula": "La5Ti4O15", "space_group": "P2_1/c", "property": "a calculation that gave no result", "of": {"calculation": "a core-hole calculation", "settings": {"element": "Ti", "functional": "r2scan+u"}}, "method": {"name": "a core-hole calculation in r²SCAN+U, for the crystal as relaxed in r²SCAN+U (U = 1.4 eV on Ti)", "program": "dft"}, "notes": ["The remaining notes are on the crystal's structure and ground state.", "A real form can lie above another if it is made at high pressure or temperature. DFT can also misrank two forms, as r²SCAN puts rutile above anatase, and hcp Co above bcc.", "r²SCAN+U can choose the wrong magnetic order, or give one to a crystal that really has none.", "A U can give moments to a compound with one d electron that really has none, as it does the metal SrVO₃, and VO₂, whose ions really pair."], "structure": {"cell": {"a": 9.61, "b": 5.522, "c": 22.304, "beta": 90.04}, "sites": [["La", "4e", 0.071, 0.2466, 0.2897], ["La", "4e", 0.0865, 0.2469, 0.6089], ["La", "4e", 0.2501, 0.7402, 0.4975], ["La", "4e", 0.4045, 0.2453, 0.7172], ["La", "4e", 0.4182, 0.2458, 0.3918], ["Ti", "4e", 0.0825, 0.249, 0.4485], ["Ti", "4e", 0.2504, 0.7457, 0.342], ["Ti", "4e", 0.2532, 0.7461, 0.6581], ["Ti", "4e", 0.4177, 0.2484, 0.051], ["O", "2a", 0, 0, 0], ["O", "2b", 0.5, 0, 0], ["O", "2c", 0, 0, 0.5], ["O", "2d", 0.5, 0, 0.5], ["O", "4e", 0.0774, 0.7073, 0.8025], ["O", "4e", 0.0855, 0.7188, 0.1024], ["O", "4e", 0.1429, 0.5432, 0.4032], ["O", "4e", 0.1571, 0.0066, 0.197], ["O", "4e", 0.1785, 0.0094, 0.6994], ["O", "4e", 0.1828, 0.032, 0.3958], ["O", "4e", 0.2508, 0.2492, 0.4994], ["O", "4e", 0.3005, 0.0503, 0.8063], ["O", "4e", 0.3171, 0.5173, 0.5933], ["O", "4e", 0.3522, 0.0102, 0.6069], ["O", "4e", 0.369, 0.5329, 0.805], ["O", "4e", 0.4036, 0.7052, 0.4035], ["O", "4e", 0.4259, 0.6922, 0.696]], "relaxed_in": "r²SCAN+U (U = 1.4 eV on Ti)", "starting_structure": "a measured one from the Crystallography Open Database"}, "ground_state": {"method": "r²SCAN+U", "program": "dft", "energy_above_hull_meV_per_atom": 43, "magnetic_order": "ferromagnetic", "kind_of_order_is_decided_in_this_method": false}, "notes_on_the_results": {"notes": ["The electrons did not reach self-consistency.", "The remaining notes are on the crystal's structure and ground state.", "The crystal's relaxation began in space group P-3c1 with 48 atoms in the primitive cell, and didn't keep that symmetry.", "Another structure of this formula, one built by analogy with a form of BaLa₄Ti₄O₁₅, in space group P2_1/c too but with its atoms arranged differently, lies 37 meV per atom below the crystal."]}, "run_times": {"this_calculation": ["r²SCAN+U single point (96 atoms, 8 k-points, spin-polarised): 66 s on 16 vCPUs (AMD EPYC).", "PBEsol+U DFPT permittivity and Born charges with their ground state (96 atoms, 30 k-points, spin-polarised): 6.9 h on 32 vCPUs (Intel Xeon).", "r²SCAN+U ΔSCF core-level binding energy from a ground state and a core-hole run (192 atoms, 4 k-points, spin-polarised): 16 min on 32 vCPUs (AMD EPYC).", "r²SCAN+U ΔSCF core-level binding energy from a ground state and a core-hole run, with its SCF unconverged (192 atoms, 4 k-points, spin-polarised): 29 min on 32 vCPUs (AMD EPYC).", "Together these used 245 vCPU-hours."]}}